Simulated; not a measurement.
{"formula": "Ag6Zn2Al3", "space_group": "R-3m", "property": "orbital make-up of the electronic states", "method": {"name": "r²SCAN, with Löwdin's projections of the states", "program": "our DFT code", "known_error": "In our tests on 61 crystals, our DFT code and VASP agreed within 0.05 eV on a centre and 1 point on a share nine times in ten, but another choice of orbitals often changes a share by 10 to 60% of itself, and typically moves a centre by 0.1 eV, or by 0.3 for an early metal's d and 0.7 for a metal's p."}, "notes": ["Our DFT code projects the states on free atoms' orbitals, made orthogonal by Löwdin's method, and our own script averages over energy, so counts and shares are approximate.", "A shell's centre is the mean energy of the middle 80% of its filled states, over all its element's atoms, and its marks are the means around their 10% and 90% points. Its count includes its share of the bonds, so a formally empty shell has one too.", "In our tests against measurement (in arXiv:1505.05245 and arXiv:2007.11150), r²SCAN put the d states of Zn and Cd 1.6 to 3.2 eV too high.", "Energies are from the Fermi level, and states are counted down to −12 eV, or −17 for Zn 3d and Al 3p. A shell may have gaps between its marks, so its centre is a mean and needn't be a level. Weight in a distant band can pull a mark far out, and the centre too.", "Densities of states are of both spins, and are converged to about 5%, except beside narrow peaks and in dips. Those at the Fermi level are averaged over about 0.1 eV, so beside a steep edge they take in its tail."], "caution": "Some of these results are doubtful; see the notes after them.", "values": {"filled_shells": {"Ag 4d": {"electrons_per_atom": 9.8, "centre_eV": -5.42, "lower_mark_eV": -6.8, "upper_mark_eV": -3.9}, "Zn 3d": {"electrons_per_atom": 10.0, "centre_eV": -7.78, "lower_mark_eV": -8.1, "upper_mark_eV": -7.1}, "Al 3p": {"electrons_per_atom": 2.4, "centre_eV": -4.07, "lower_mark_eV": -8.1, "upper_mark_eV": -0.7}}, "states_at_the_fermi_level_per_eV_per_atom": 0.3, "mean_states_per_eV_per_atom_in_ranges_from_the_fermi_level": {"−1.5 to 0 eV": 0.28, "−0.3 to 0 eV": 0.3, "0 to 0.3 eV": 0.27, "0 to 1.5 eV": 0.28}, "shares_at_the_fermi_level_percent": {"Al 3p": 29, "Ag 4d": 10, "the rest": 61}, "states_at_the_fermi_level_per_eV_per_atom_of_its_element": {"Ag 4d": 0.053, "Zn 3d": 0.005, "Al 3p": 0.31}}, "structure": {"cell": {"a": 2.897, "c": 73.807}, "sites": [["Ag", "6c", 0, 0, 0.0909], ["Ag", "6c", 0, 0, 0.1829], ["Ag", "6c", 0, 0, 0.3637], ["Zn", "6c", 0, 0, 0.4542], ["Al", "3a", 0, 0, 0], ["Al", "6c", 0, 0, 0.2726]], "relaxed_in": "r²SCAN", "starting_structure": "a calculated one from the Alexandria database"}, "ground_state": {"method": "r²SCAN", "program": "our DFT code", "energy_above_hull_meV_per_atom": 39, "magnetic_order": "none"}, "notes_on_the_results": {"notes": ["Within 1.5 eV of the Fermi level the density of states, per eV and atom and averaged over about 0.1 eV, is highest (0.32) at −0.05 eV. Within 1.5 eV of the Fermi level it is lowest (0.25) at +0.30 eV.", "The rest of the states lies in shells that aren't named, such as most elements' outer s, or in no orbital, as between the atoms. At the Fermi level it is so large that the named shells are a poor description. Most metals' empty p shells aren't projected on, so their neighbours' counts and shares take in part of that weight."]}, "run_times": {"this_property": ["Our DFT code, r²SCAN single point with density of states (11 atoms, 14×14×14 k-mesh, 26×26×26 k-mesh for the density of states): 1.9 min on 16 vCPUs (AMD EPYC)."]}}